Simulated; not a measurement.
{"formula": "Hf2Co3Ir", "space_group": "R-3m", "property": "optical response and colour of a metal", "method": {"name": "r²SCAN", "program": "dft", "known_error": "In our tests on 21 metals, its reflectance near 633 nm missed the measured one by 4 percentage points in the median, but by 19 to 28 in copper, TiN and AuAl₂, and in an earlier test by 38 in VN."}, "notes": ["The spectrum is that of independent particles, without local fields or spin–orbit coupling. The free electrons' damping isn't calculated, but taken as 0.1 eV. The transitions between bands are smeared by 0.1 eV, and their lifetimes, which would smooth peaks and dips, are left out.", "A reflectance is a flat surface's at normal incidence, and the colour is that of its mirror reflection in daylight. They and ε are means over polarisations. The film is free-standing and has that mean ε, and the sunlight is AM1.5G. The sphere is far smaller than the wavelength, and a value for a range is a mean over photon energy.", "These are the figures of the magnetic order that is given, and can change much with that order. The plasma energy and colour can be far off if the moments are false.", "The lowest plasmon is taken as the first energy at which ε₁ rises through zero with an ε₂ under 2, or under 5 if that zero is sharp. The strongest peak of energy loss can lie far higher. Over 8 eV ε₁ often grazes zero, so the plasmon can be many eV wide, and another zero could have counted. Its energy hasn't been tested against measurement.", "The remaining notes are on the crystal's structure and ground state.", "r²SCAN puts the magnetic metals Cr, Fe and Co too low in energy beside many of their compounds, so one that has been made can seem unstable, most of all where that element is among its competing phases.", "r²SCAN can give a metal moments that are too large, or that the real one lacks, and can choose the wrong order."], "structure": {"cell": {"a": 4.791, "c": 13.214}, "sites": [["Hf", "6c", 0, 0, 0.386], ["Co", "9d", 0.5, 0, 0.5], ["Ir", "3a", 0, 0, 0]], "relaxed_in": "r²SCAN", "starting_structure": "a calculated one from the Alexandria database"}, "values": {"unscreened_plasma_energy_of_free_electrons_eV": 2.78, "least_unscreened_plasma_energy_over_polarisations_eV": 2.5, "polarisation_of_plasmon_and_onset": "across c", "lowest_plasmon_eV": 17.83, "interband_onset_eV": null, "reflectance_percent": {"450 nm": 57, "550 nm": 59, "633 nm": 60, "650 nm": 60}, "permittivity_at_633_nm": {"ε1": 0.62, "ε2": 31}, "interband_ε2": {"0.5 eV": 65, "0.75 eV": 52, "1 eV": 53, "1.25 eV": 36, "1.5 eV": 32, "2 eV": 30, "3 eV": 18, "5 eV": 9.4}, "colour_CIELAB": {"L*": 81, "a*": 0, "b*": 1, "C*": 1}, "sunlight_absorbed_by_an_opaque_piece_percent": 39, "daylight_through_a_10_nm_film_percent": 16, "width_of_hyperbolic_range_eV": 0.0, "absorption_of_a_small_sphere_in_water_um2_per_um3": {"400 to 700 nm": 11, "700 to 1350 nm": 3.7}, "mean_interband_ε2_from_800_to_2500_nm": 46}, "ground_state": {"method": "r²SCAN", "program": "dft", "energy_above_hull_meV_per_atom": 36, "magnetic_order": "ferromagnetic"}, "notes_on_the_results": {"notes": ["The free electrons' plasma energy is 2.78 eV (2.9 across c and 2.5 along c). The plasmon is given for light polarised across c, where the crystal conducts best. That polarisation's ε₁ first rises through zero at 0.39 eV, but with an ε₂ of 86 that is too damped to count as a plasmon. The lowest zero that is sharp, or has little loss, is the plasmon at 17.83 eV.", "For light polarised across c, the ε₂ of the transitions between bands is already over 1 at 0.3 eV, the lowest energy that is looked at, so no onset is given. A clear window, in which it stays under 1 just above the plasmon, is looked for only where the plasmon lies under 5 eV.", "The absorption of a small sphere of it in water has no strong, clear peak between 0.5 and 5 eV, but rises to 54 μm² per μm³ by 5 eV. The sphere's plasmon needs ε₁ near −3.5 and a small ε₂.", "From 0.40 eV to 0.56 eV, ε₁ is negative for one polarisation and positive for another, and that is the widest of several such stretches. But to count as hyperbolic it has to be larger in size than ε₂ in both, and no such range is 0.05 eV wide. Within that stretch it comes nearest at 0.48 eV, where ε is 8.3 + 71i across c and −3.6 + 80i along c."]}, "run_times": {"this_property": ["r²SCAN single point with independent-particle optics (6 atoms, 1,296 k-points, 648-point k-mesh for the optics, 122 bands, k·p interpolation between the k-points, spin-polarised): 2.2 min on 4 vCPUs (AMD EPYC)."]}}